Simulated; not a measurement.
{"material": "amorphous Si oxynitride with 49% N", "nominal_atomic_percent": {"N": 30.2, "O": 31.43, "Si": 38.37}, "how_its_cells_were_made": "The learned potential PET-MAD-S 1.6 cooled 6 melts of about 99 atoms (starting temperature 4000 to 4300 K) at 87 to 95 K/ps, with its pressure corrected to DFT's, to 45% of their starting temperature, and then to 300 K in a few ps. VASP, in r²SCAN+rVV10 without spin, then relaxed each glass's atoms and volume at 0 K. Springs kept the hot anions from pairing. So fast a quench leaves more disorder than a real glass has, and the composition may really crystallise or unmix.", "cell": "Number 4 of 6. One cell's values scatter about the glass's.", "atoms_in_the_cell": {"N": 30, "O": 31, "Si": 38}, "structure": {"method": "A learned potential's quench, last relaxed in r²SCAN+rVV10 by our DFT code.", "cubic_cell_side_angstrom": 10.716, "positions_angstrom": {"N": [[1.5, 1.64, 5.92], [7.32, 8.1, 3.4], [5.72, 1.81, 10.15], [8.27, 10.15, 1.7], [4.62, 1.23, 1.47], [6.64, 0.05, 3.92], [0.26, 7.89, 7.89], [9.02, 9.34, 9.71], [7.08, 6.96, 5.84], [0.59, 3.91, 0.36], [2.97, 4.82, 1.55], [1.05, 9.43, 10.03], [2.09, 9.42, 6.3], [5.39, 9.24, 1.76], [2.81, 8.17, 0.88], [0.54, 4.65, 5.58], [10.47, 10.66, 7.65], [5.07, 9.22, 5.7], [3.76, 10.17, 10.05], [5.83, 3.91, 1.69], [7.48, 7.71, 0.76], [2.22, 4.21, 7.1], [10.12, 2.78, 7.24], [1.96, 1.28, 0.43], [0.45, 4.38, 2.9], [7.29, 5.67, 3.23], [2.58, 2.4, 3.17], [8.07, 1.13, 8.7], [7.12, 9.35, 7.56], [3.66, 0.28, 4.7]], "O": [[10.04, 1.93, 1.55], [8.71, 4.11, 1.81], [5.04, 7.85, 10.05], [2.77, 5.0, 4.31], [3.35, 8.44, 3.74], [8.84, 1.23, 3.63], [5.86, 4.37, 6.04], [8.24, 4.65, 6.84], [9.55, 6.42, 4.37], [10.33, 8.5, 1.29], [10.56, 1.75, 9.62], [2.48, 5.4, 9.64], [8.07, 1.97, 5.93], [5.22, 6.55, 1.95], [3.82, 2.83, 5.59], [6.28, 6.01, 8.13], [2.97, 7.96, 8.53], [6.99, 3.8, 9.21], [6.43, 10.02, 10.18], [2.16, 0.53, 8.36], [5.85, 1.58, 5.37], [5.08, 5.36, 10.47], [5.7, 2.17, 7.62], [4.46, 4.2, 8.37], [6.95, 2.96, 3.76], [9.15, 3.81, 4.61], [7.4, 1.86, 1.46], [2.37, 6.83, 6.25], [2.74, 10.39, 2.29], [0.83, 6.58, 0.45], [2.26, 2.91, 9.27]], "Si": [[3.61, 9.0, 2.2], [6.08, 8.57, 0.29], [1.07, 8.19, 0.54], [5.88, 2.32, 1.08], [8.72, 1.08, 2.03], [5.32, 0.07, 4.97], [7.45, 1.56, 4.45], [10.51, 9.22, 8.74], [3.35, 9.34, 5.14], [7.95, 6.81, 4.33], [2.87, 4.22, 8.61], [8.88, 8.9, 0.67], [7.7, 10.12, 8.89], [7.28, 4.09, 2.66], [9.76, 1.4, 8.25], [5.27, 2.87, 6.25], [4.68, 5.13, 1.3], [1.79, 7.97, 7.32], [5.01, 0.37, 10.67], [10.24, 3.58, 1.67], [8.91, 3.33, 6.16], [6.88, 5.49, 6.71], [1.1, 2.48, 10.31], [3.53, 8.45, 9.96], [2.84, 1.77, 4.81], [6.79, 6.95, 2.22], [2.94, 1.23, 1.87], [10.27, 4.93, 4.28], [2.22, 4.14, 3.01], [0.91, 3.21, 6.54], [6.73, 2.21, 8.87], [1.36, 0.19, 6.95], [1.72, 5.23, 0.35], [6.94, 9.62, 2.74], [2.15, 0.04, 9.92], [2.09, 5.31, 5.8], [5.73, 4.85, 9.13], [6.42, 8.46, 6.44]]}}, "density": {"method": "The volume that VASP's r²SCAN+rVV10 gave after the learned potential's quench.", "known_error": "It was 4% from the measured density (root mean square) in 45 oxide glasses and dense films.", "g_per_cm3": 2.68}, "thermal_conductivity": {"method": "Calculated by the harmonic theory of Allen and Feldman, in r²SCAN+rVV10 without spin, by our plane-wave PAW DFT code. That relaxed the cell's atoms again at its volume, to 0.003 eV/Å, and found its force constants by perturbation theory, at 500 eV and Γ. They were interpolated to 4×4×4 wavevectors, with the long-ranged forces of the Born charges. A mode's diffusivity sums its couplings to the others by the heat flux, and we gave that sum's delta function a Gaussian's standard deviation of 1.7 meV, which is four spacings of the lower half of the modes. The modes have Bose–Einstein statistics, and the structure is frozen at every temperature. Anharmonicity, the long free paths of sound waves, any electrons' heat and a film's interfaces are left out.", "known_error": "It usually reads low, and it failed its check on films. For about 55 bulk oxide glasses at room temperature, it gave a median 0.8 of the measured value, and 0.65 to 1.1 for eight in ten. About a quarter of those were measured as diffusivities, which we multiplied by our own heat capacities. For 19 oxide and nitride films the median was 0.8 too, but that range was 0.5 to 1.6, and it predicted the changes between one laboratory's films no better than assuming none. In–Zn and In–Ga–Zn oxides read 0.45 to 0.75, and no oxide of Hf or Zr could be checked. Other temperatures are nearly unchecked, and the cold values can be much lower still, as Si₃N₄'s was at 100 K.", "at_300_k_w_per_m_k": 1.13, "along_x_y_and_z_at_300_k_w_per_m_k": [1.16, 1.12, 1.13], "by_temperature_w_per_m_k": {"100 K": 0.434, "150 K": 0.684, "200 K": 0.876, "250 K": 1.02, "300 K": 1.13, "400 K": 1.29, "500 K": 1.38, "600 K": 1.45}}, "dielectric_response": {"method": "Perturbation theory in r²SCAN+rVV10 by our DFT code, on a shifted 2×2×2 mesh, with the ions' part from the harmonic modes at Γ. One soft mode can dominate that part in a cell.", "known_error": "These weren't themselves checked against measurements. In 356 oxide cells both constants were a median 2% above those of a method in VASP, whose static constant erred by about 25% against measured oxides. That one was 1.6 to 1.8 times too high for five of nine films with much La or Zr, and only 0.4 to 0.6 of the four highest measured constants, those of Nb₂O₅, SrTa₂O₆, LaLuO₃ and a bismuth borate.", "electronic_dielectric_constant": 3.05, "static_dielectric_constant": 6.11, "mean_born_charges_e": {"N": -2.19, "O": -1.84, "Si": 3.24}}, "run_times": ["r²SCAN+rVV10 relaxation, perturbation theory with a field and Allen–Feldman sums in our DFT code (99 atoms): 233 s on 16 vCPUs (AMD EPYC)."]}